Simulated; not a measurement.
{"formula": "La6Zn5Bi", "space_group": "Cmmm", "property": "plasma frequency and Fermi velocity", "method": {"name": "r²SCAN", "program": "The DFT code and BoltzTraP2 26.3.1", "known_error": "In our tests on 28 metals, its plasma frequencies missed the measured ones by 13% in the median and were mostly too high, most of all in the magnets Fe and FeSn, at 1.7 and 2.6 times the measured."}, "notes": ["BoltzTraP2 interpolated the bands from 1881 irreducible k-points. The sums over the Fermi surface are at 300 K, without spin–orbit coupling. The plasma frequency is Drude's, unscreened. All electrons are taken to have one mean free path λ, which isn't calculated. Correlations that make electrons heavier are left out."], "values": {"plasma_frequency_eV": 2.27, "rms_fermi_velocity_1e5_m_per_s": 2.87, "resistivity_times_mean_free_path_1e-16_ohm_m2": 32.1, "lowest_plasma_frequency_eV": 2.22, "highest_plasma_frequency_eV": 2.33, "resistivity_times_mean_free_path_along_best_axis_1e-16_ohm_m2": 27.3, "resistivity_times_mean_free_path_along_worst_axis_1e-16_ohm_m2": 36.4}, "structure": {"cell": {"a": 5.371, "b": 16.333, "c": 7.594}, "sites": [["La", "4k", 0, 0, 0.2398], ["La", "8n", 0, 0.3291, 0.2346], ["Zn", "2b", 0.5, 0, 0], ["Zn", "4i", 0, 0.1627, 0], ["Zn", "4j", 0, 0.1817, 0.5], ["Bi", "2c", 0.5, 0, 0.5]], "relaxed_in": "r²SCAN", "starting_structure": "a calculated one from the Alexandria database"}, "ground_state": {"method": "r²SCAN", "program": "dft", "energy_above_hull_meV_per_atom": 54, "magnetic_order": "none"}, "notes_on_the_results": {"notes": ["The plasma frequency is 2.33 eV along a, 2.25 along b and 2.22 along c, with a root mean square of 2.27. On their own k-mesh, these sums have 0.66 states per eV and atom at the Fermi level.", "The resistivity times λ is 27.3 × 10⁻¹⁶ Ω m² along a, 33.9 along b and 36.4 along c, with a harmonic mean of 32.1."]}, "run_times": {"this_property": ["r²SCAN single point with band energies, 9 runs (12 atoms, 144 k-points): from 14 s (bands at 50 k-points) to 1.8 min (bands at 1,881 k-points) on 16 vCPUs (AMD EPYC), summing to 5.7 min.", "BoltzTraP2, band interpolation and Boltzmann transport, 5 runs (12 atoms, 8 bands): from 3 s (116 irreducible k-points) to 23 s (1,881 irreducible k-points) on 4 vCPUs (AMD EPYC), summing to 41 s.", "Together these used 93 vCPU-minutes."]}}